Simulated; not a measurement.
{"formula": "Bi3AsS6", "space_group": "P2_1/m", "property": "Bader charges", "method": {"name": "r²SCAN+rVV10, with Bader's analysis of the density", "program": "our DFT code", "known_error": "In our tests on over 100 crystals, our DFT code's and VASP's mean charges of an element differed by 0.01 e in the median, and by about 0.3 e at most, in perchlorates, where our DFT code's match a calculation with all the electrons."}, "notes": ["Sites are numbered by element in the order of the structure's list, and are given only where an element's atoms differ by 0.05 e or more.", "A Bader charge is not an oxidation state: in a salt it's usually smaller, and in an alloy it also counts how the atoms share the space.", "Our own script averages the atoms' charges, and gives any maximum of the density on a bond between two like atoms of a non-metal or metalloid to those atoms.", "The values leave out spin–orbit coupling.", "The remaining notes are on the crystal's structure and ground state.", "The ground state's two gaps alone don't show whether spin–orbit coupling has inverted the bands.", "Without spin–orbit coupling, the gap in r²SCAN+rVV10 of a compound of Pb, Bi or Po can be far wider than the real one, as it is in PbTe and Bi₂Te₃."], "values": {"mean_charges_e": {"Bi": 1.35, "As": 0.89, "S": -0.82}, "charges_of_unlike_sites_e": {"Bi1": 1.29, "Bi2": 1.37, "Bi3": 1.38, "S1": -0.65, "S2": -0.84, "S3": -0.87, "S4": -0.95, "S5": -0.76, "S6": -0.85}, "mean_basin_volumes_Å3": {"Bi": 22.4, "As": 19.6, "S": 28.4}}, "structure": {"cell": {"a": 11.838, "b": 3.875, "c": 11.789, "beta": 108.04}, "sites": [["Bi", "2e", 0.0411, 0.25, 0.3344], ["Bi", "2e", 0.4315, 0.25, 0.8499], ["Bi", "2e", 0.6553, 0.25, 0.5718], ["As", "2e", 0.8092, 0.25, 0.0406], ["S", "2e", 0.0577, 0.25, 0.8986], ["S", "2e", 0.2282, 0.25, 0.2622], ["S", "2e", 0.3945, 0.25, 0.0667], ["S", "2e", 0.4352, 0.25, 0.6079], ["S", "2e", 0.7528, 0.25, 0.2061], ["S", "2e", 0.8723, 0.25, 0.5096]], "relaxed_in": "r²SCAN+rVV10", "starting_structure": "a calculated one from the Alexandria database"}, "ground_state": {"method": "r²SCAN+rVV10", "program": "our DFT code", "energy_above_hull_meV_per_atom": 71, "magnetic_order": "none"}, "run_times": {"this_property": ["Our DFT code, r²SCAN+rVV10 single point with Bader charges (20 atoms, 80 k-points): 17 s on 16 vCPUs (AMD EPYC)."]}}